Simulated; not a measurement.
{"formula": "TbSF", "space_group": "P4/nmm", "property": "point defect", "of": {"defect": "S on F's site"}, "method": {"name": "DD-RSH-CAM supercell at one k-point, with the atoms held where r²SCAN left them after a search in PBEsol, and corrected for its size", "program": "VASP 6.6.1, with our DFT code for the band gap and the permittivities, our DFT code for the step to the valence-band top, and pydefect 0.10.1 for the correction", "known_error": "This sort of defect wasn't checked systematically, but donors' levels deeper than 0.1 eV were 0.4 eV from measured ones on average, and anion vacancies' 0.2 eV. Any check of this hybrid's levels against measurement, here or in the notes, used r²SCAN's step from the supercell's highest filled level to the valence-band top. None was repeated with the hybrid's own step, which is used here. That step is calculated in our DFT code, and is taken to be the same in VASP."}, "notes": ["Charges from +1 to −1 were calculated, in a supercell of 48 atoms whose images lie 10.2 Å apart. There, at one mean-value k-point, away from Γ, VASP relaxed nine defect structures with PBEsol, and then, with r²SCAN, the best at each charge that the defect held. A relaxation stops, often at its first step in the second functional, once it is predicted to gain under 4 meV more in the first or 8 meV in the second, and that gain is counted. One that runs out of steps may have up to 50 meV left. The size correction (after Kumagai and Oba) uses a static permittivity of 13.9 to 15.7 by axis.", "A real Tb ion may take a hole itself, and turn tetravalent, so a state or level that has holes on other atoms may not be real.", "Only the nearest neighbours are listed, so longer bonds may be left out.", "In our tests on seven alkali halides, DD-RSH-CAM's gap was within 0.45 eV of the measured one in five, and 0.8 and 1.3 eV too wide in the two fluorides. So this gap may be too wide, and levels may lie nearer one edge or both than is given.", "The remaining notes are on the crystal's structure and ground state.", "Tb is calculated as trivalent, with its 4f electrons held in the core, so their moment and levels are left out. Its PAW file is pslibrary's, regenerated with an added f projector that was set by agreement with VASP.", "Tb's filled 4f level can really lie above the anions' bands, and narrow the gap greatly.", "The gap in r²SCAN is typically 20 to 30% too narrow, by our tests."], "values": {"host_band_gap_eV": 2.64, "stable_charges": [1, -1], "transition_levels": [{"charges": "+1/-1", "above_valence_band_eV": 1.2, "below_conduction_band_eV": 1.43}]}, "structure": {"origin_choice": 2, "cell": {"a": 3.791, "c": 6.813}, "sites": [["Tb", "2c", 0.25, 0.25, 0.2265], ["S", "2c", 0.25, 0.25, 0.6459], ["F", "2a", 0.75, 0.25, 0]], "relaxed_in": "r²SCAN", "starting_structure": "a measured one from the Crystallography Open Database"}, "ground_state": {"method": "r²SCAN", "program": "our DFT code", "energy_above_hull_meV_per_atom": 0, "magnetic_order_without_4f_moments": "none"}, "notes_on_the_results": {"notes": ["VASP then ran DD-RSH-CAM on four of the defect's structures and on the perfect cell, with the atoms held. Those are the states that were stable in r²SCAN or might become so, and the hybrid hasn't tested any other charge. The valence-band top is the perfect cell's highest level, moved by DD-RSH-CAM's own step from its k-point to the true top, and the gap of 2.6 eV is DD-RSH-CAM's by our DFT code. The 4f electrons of Tb are held in the core, so any band edge, level or trapping that they would bring is left out. The step from the perfect cell's highest filled level to the valence-band top is 0.31 eV, by two DD-RSH-CAM runs in our DFT code on r²SCAN's structures: the perfect supercell at its one k-point, and the crystal's own cell on a k-mesh. Having only one k-point shifts that level, usually downwards through the exact exchange, and counting the step from it cancels that error. DD-RSH-CAM's share of exact exchange falls from 100% at short range to 19% at long range, which is the inverse of the crystal's electronic permittivity, and is half way between at 0.3 Å.", "As the Fermi level rises through the gap, the defect's charge goes from +1 to −1. (+1/−1) lies 1.20 eV above the valence-band top and 1.43 eV below the conduction-band bottom. It takes more than one electron at once (negative U), and there the charge 0 lies 0.35 eV higher.", "Counting from the valence-band top, the study from r²SCAN's energies, in HSE06's gap of 2.2 eV, has (+1/0) at 0.88 eV; (0/−1) at 0.89 eV. That puts (+1/0) 1.30 eV and (0/−1) 1.28 eV below HSE06's conduction-band bottom. That study's energy at a charge of 0 isn't plain r²SCAN's, whose self-interaction tends to spread a carrier. The trapped hole's energy is taken from its orbital, as calculated in the same structure without that carrier. That study's figures are by VASP.", "At a charge of −1, it has 4 Tb at 2.58 Å, 4 F at 2.84 Å and 4 S at 3.14 Å, where F had 4 Tb at 2.44 Å, 4 F at 2.68 Å and 4 S at 3.07 Å. At a charge of +1, it has 1 S at 2.10 Å, 3 Tb at 2.61 to 2.64 Å and 2 F at 2.66 Å, where F had 4 Tb at 2.44 Å and 4 F at 2.68 Å (of which 1 Tb is now 3.20 Å away and 2 F are now 3.11 Å away), and lies 0.7 Å off the site.", "With self-interaction taken out, the study in r²SCAN traps a hole 0.89 eV from the valence-band top, at a charge of 0. Methods can differ by half an eV or more on such a carrier, even on one structure."]}, "run_times": {"this_property": ["Our DFT code, r²SCAN DFPT permittivity and Born charges with their ground state (6 atoms, 150 k-points, 600-point k-mesh for the field's response in a reduced basis, 1,568-point k-mesh for the sum of the electric susceptibility): 73 s on 4 vCPUs (AMD EPYC).", "Our DFT code, RPA@r²SCAN dielectric matrix at one q-point with its ground state (6 atoms, 4 k-points, 879 empty bands, 150 eV screening cutoff): 7 s on 4 vCPUs (AMD EPYC).", "Our DFT code, DD-RSH-CAM single point (6 atoms, 108 k-points): 20 s on 16 vCPUs (Intel Xeon).", "Our DFT code, r²SCAN single point (6 atoms, 100 k-points): 4 s on 4 vCPUs (AMD EPYC).", "Our DFT code, HSE06 single point (6 atoms, 108 k-points): 9 s on 16 vCPUs (AMD EPYC).", "Our DFT code, r²SCAN single point with band energies (6 atoms, 216 k-points, bands at 4 k-points): 4 s on 4 vCPUs (AMD EPYC).", "Our DFT code, r²SCAN DFPT Γ-point phonons, permittivity and Born charges with their ground state (6 atoms, 150 k-points, 600-point k-mesh for the field's response in a reduced basis, 1,568-point k-mesh for the sum of the electric susceptibility): 98 s on 4 vCPUs (AMD EPYC).", "pydefect, finite-size charge corrections, 16 runs: 2 to 4 s each on 4 vCPUs, summing to 47 s.", "Our DFT code, DD-RSH-CAM single point of the perfect supercell for the step to the valence-band top (48 atoms, 1 k-point): 48 s on 16 vCPUs (Intel Xeon).", "Our DFT code, DD-RSH-CAM single point with band edges for the step to the valence-band top (6 atoms, 196 k-points): 38 s on 16 vCPUs (Intel Xeon).", "Its runs, timed or not, include those on the perfect crystal, and the semilocal search for the defect's structures."]}}